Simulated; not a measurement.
{"formula": "Sr2ZnBiSb", "space_group": "Cmc2_1", "property": "spontaneous polarisation and its reversal", "method": {"name": "r²SCAN+rVV10, with a search for a non-polar structure from which the Berry phase could be followed, at 0 K", "program": "The DFT code, with our own scripts for that search", "known_error": "In our tests on eight crystals a second program repeated the reference's energy within about 4 meV per atom, but those references all had sound paths to their crystals, and lay less than 200 meV per atom above them."}, "notes": ["The reference was relaxed with its symmetry held, and is given with its own axes, origin and order of sites.", "The search went on to far references, which take a large shear, or a shift of over 1.2 Å for some atom or 0.56 Å as a root mean square.", "Of two far references that were found, DFT was given only the one that a learned potential, PET-OMat, chose after relaxing each itself. No value here is the potential's.", "References were sought only in the crystal's primitive cell. An antipolar order that needs a larger cell wasn't tried, and could lie far lower, even below the crystal.", "The values leave out spin–orbit coupling.", "The remaining notes are on the crystal's structure and ground state.", "The ground state's two gaps alone don't show whether spin–orbit coupling has inverted the bands.", "Without spin–orbit coupling, the gap in r²SCAN+rVV10 of a compound of Pb, Bi or Po can be far wider than the real one, as it is in PbTe and Bi₂Te₃.", "With spin–orbit coupling a gap in r²SCAN+rVV10 is usually too narrow, unless the bands are inverted, so it needn't be nearer the real one than the gap without."], "values": {"spontaneous_polarisation_μC_per_cm2": null, "switching_barrier_upper_bound_meV_per_atom": null, "polar_well_depth_upper_bound_meV_per_atom": 40.6, "ideal_switching_field_upper_bound_MV_per_cm": null, "reference_energy_above_the_crystal_meV_per_atom": 40.6, "reference_structure": {"space_group": "Cmcm", "cell": {"a": 4.747, "b": 17.715, "c": 7.771}, "sites": [["Sr", "4a", 0, 0, 0], ["Sr", "4c", 0, 0.2002, 0.25], ["Zn", "4c", 0, 0.4144, 0.25], ["Bi", "4c", 0, 0.8338, 0.25], ["Sb", "4c", 0, 0.5673, 0.25]]}}, "structure": {"cell": {"a": 4.716, "b": 17.783, "c": 7.715}, "sites": [["Sr", "4a", 0, 0.0222, 0], ["Sr", "4a", 0, 0.2033, 0.3019], ["Zn", "4a", 0, 0.4126, 0.151], ["Bi", "4a", 0, 0.1661, 0.7372], ["Sb", "4a", 0, 0.4344, 0.7861]], "relaxed_in": "r²SCAN+rVV10", "starting_structure": "a calculated one from the Open Quantum Materials Database"}, "ground_state": {"method": "r²SCAN+rVV10", "program": "dft", "energy_above_hull_meV_per_atom": 21, "magnetic_order": "none"}, "notes_on_the_results": {"notes": ["No polarisation or barrier is given. The reference is a non-polar structure halfway to the reversed crystal, but it has no gap, or one under 0.15 eV, in r²SCAN+rVV10 (whose gaps are usually too narrow). Each atom is taken straight to a nearby place of its kind in the reversed copy, so routes on which a group turns far, and most on which layers slide, aren't tried.", "A far one, in space group Immm, lies 376 meV per atom above the crystal. It gives no polarisation, since it has no gap, or one under 0.15 eV, in r²SCAN+rVV10 (whose gaps are usually too narrow)."]}, "run_times": {"this_property": ["r²SCAN+rVV10 relaxation, 4 runs (10 atoms): from 12 s (60 k-points, 6 steps) to 31 s (60 k-points, 16 steps) on 16 vCPUs (AMD EPYC), summing to 94 s.", "r²SCAN+rVV10 single point (10 atoms, 144 k-points): 20 s on 4 vCPUs (AMD EPYC).", "r²SCAN+rVV10 single point with band energies, 4 runs (10 atoms, 80 k-points): from 9 s (bands at 33 k-points) to 25 s (bands at 455 k-points) on 16 vCPUs (AMD EPYC), summing to 56 s.", "r²SCAN+rVV10 single point with band energies (10 atoms, 80 k-points, bands at 7 k-points): 17 s on 4 vCPUs (AMD EPYC).", "The learned potential PET-OMat, screening of polarisation-switching paths (10 atoms, 2 paths): 10 s on 4 vCPUs (Intel Xeon).", "Together these used 43 vCPU-minutes."]}}